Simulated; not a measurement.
{"formula": "ZnGa2Te4", "space_group": "I-4", "property": "band gap", "method": {"name": "HSE06, without phonons or spin–orbit coupling, but for the values that name the coupling", "program": "dft", "known_error": "In our tests on 150 semiconductors to which it gave 1 to 4 eV, HSE06 missed the measured gap by 0.3 eV on average, and was up to about 1 eV too narrow in ionic ones."}, "notes": ["The change that spin–orbit coupling makes to the gap is from HSE06 made self-consistent with it.", "In our tests on 16 gaps under 4 eV, HSE06 with the coupling was 0.2 eV narrower than measured on average, and it can be 1 eV narrower in an ionic crystal.", "Coordinates of k are in the reciprocal axes of the conventional cell."], "caution": "The crystal's structure or ground state is in some doubt; see the notes after the results.", "values": {"band_gap_eV": 1.8, "gap_type": "indirect", "valence_top_at": "Γ", "conduction_bottom_at": "zone-boundary point k = (0, 0, 1)", "least_direct_gap_eV": 1.99, "least_direct_gap_at": "Γ", "band_gap_with_spin_orbit_eV": 1.49, "least_direct_gap_with_spin_orbit_eV": 1.68}, "measured": ["Measured: band gap 1.35 eV (defect chalcopyrite, 298 K).", "Measured: band gap 1.35 eV (defect chalcopyrite, 298 K, structure uncertain).", "Measured: band gap 1.35 eV (defect chalcopyrite, 298 K, structure assignment uncertain)."], "structure": {"cell": {"a": 5.968, "c": 11.82}, "sites": [["Zn", "2a", 0, 0, 0], ["Ga", "2b", 0, 0, 0.5], ["Ga", "2c", 0, 0.5, 0.25], ["Te", "8g", 0.2326, 0.2647, 0.6335]], "relaxed_in": "r²SCAN+rVV10", "starting_structure": "a calculated one from the Materials Project"}, "ground_state": {"method": "r²SCAN+rVV10", "program": "dft", "energy_above_hull_meV_per_atom": 0, "band_gap_eV": 1.38, "band_gap_with_spin_orbit_eV": 1.11, "magnetic_order": "none"}, "notes_on_the_results": {"notes": ["The remaining notes are on the crystal's structure and ground state.", "Only estimates put some other structures of this formula higher, so one may still be lower. They rest partly on a stored DFT result in the DFT code's r²SCAN, shifted by a fit to the scale of the DFT code's r²SCAN+rVV10, and partly on a structure that a learned potential relaxed, and DFT didn't."]}, "run_times": {"this_property": ["HSE06 single point with band energies (7 atoms, 75 k-points, bands at 4 k-points): 60 s on 16 vCPUs (AMD EPYC).", "HSE06 single point (7 atoms, 16 k-points): 8 s on 16 vCPUs (AMD EPYC).", "HSE06+SOC single point (7 atoms, 16 k-points): 86 s on 16 vCPUs (AMD EPYC).", "Together these used 41 vCPU-minutes."]}}